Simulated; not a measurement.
{"formula": "Mg3Ge6Sb8", "space_group": "P4_332", "property": "core-level shift in X-ray photoemission", "of": {"line": "Sb 3d", "reference": "antimony, in space group 166"}, "method": {"name": "r²SCAN without spin–orbit coupling, with a core electron taken out of one atom in a supercell of 68 atoms, and the valence electrons relaxed (ΔSCF). Our own script subtracts the reference crystal's result", "program": "VASP 6.6.1, with our DFT code and pydefect 0.10.1 for a charged supercell's images", "known_error": "In our tests on 31 lines of mostly covalent crystals with a gap and no oxygen or halogen, it missed the measured shifts by 0.3 eV on average, usually too high, and by about 0.9 in diamond, AlN and ZnS, while in ionic oxides most shifts were about 1 eV too high."}, "notes": ["The hole leaves the supercell charged. The screening part includes a correction of +0.13 eV for its periodic images, with the electrons' permittivity of 12.7 that our DFT code gives in r²SCAN.", "Counted from the valence band's top, as the known error's measurements of such crystals are too, a shift tells as much of that top as of the atom's charge. Counted from the Fermi level, as most spectra are, the line would lie higher by up to that top's real distance from the conduction band. The top is r²SCAN's, whose error differs between kinds of state, so a small shift between two crystals with unlike tops may be the functional's.", "If the valence band's top is mainly of the p states of Sb, spin–orbit coupling would raise it, and the shift with it, by tenths of an eV.", "The sites of Sb are numbered as the structure lists them, and a value without a site is the mean over its atoms.", "A positive shift is a higher binding energy than the reference's. The initial-state part is from the level's depth in the ground state, and the screening part is positive where the hole is screened less well than in the reference. Satellites, vibrations and surfaces are left out.", "The level's depth is from the crystal's own cell, and the screening part from two runs of the supercell with the same settings, with the hole and without. There the hole's atom is a species of its own, and the others may have softer PAW files.", "The reference was calculated at its measured structure.", "The remaining notes are on the crystal's structure and ground state.", "Without spin–orbit coupling, a narrow gap in r²SCAN+rVV10 of a compound of Sb, Te, Hg or Tl can be too wide as well as too narrow.", "With spin–orbit coupling a gap in r²SCAN+rVV10 is usually too narrow, so it needn't be nearer the real one than the gap without."], "caution": "The crystal's structure or ground state is in some doubt; see the notes after the results.", "values": {"binding_energy_from_the_valence_band_top_eV": 527.31, "binding_energy_shift_eV": -0.89, "initial_state_part_eV": -1.3, "screening_part_eV": 0.41, "binding_energy_from_the_valence_band_top_by_site_eV": {"Sb1": 527.67, "Sb2": 527.18}, "binding_energy_shift_by_site_eV": {"Sb1": -0.53, "Sb2": -1.02}, "initial_state_part_by_site_eV": {"Sb1": -0.88, "Sb2": -1.44}, "screening_part_by_site_eV": {"Sb1": 0.35, "Sb2": 0.42}, "counted_from": "the valence band's top", "reference_counted_from": "the Fermi level"}, "structure": {"cell": {"a": 12.631}, "sites": [["Mg", "4a", 0.125, 0.125, 0.125], ["Mg", "8c", 0.4909, 0.4909, 0.4909], ["Ge", "24e", 0.0518, 0.3215, 0.4153], ["Sb", "8c", 0.3581, 0.3581, 0.3581], ["Sb", "24e", 0.1081, 0.1288, 0.3633]], "relaxed_in": "r²SCAN+rVV10", "starting_structure": "a calculated one from the Open Quantum Materials Database"}, "ground_state": {"method": "r²SCAN+rVV10", "program": "our DFT code", "energy_above_hull_meV_per_atom": 56, "magnetic_order": "none"}, "notes_on_the_results": {"notes": ["The remaining notes are on the crystal's structure and ground state.", "The ground state's band edges weren't searched for again with spin–orbit coupling, so its gap with that may be too wide."]}, "run_times": {"this_property": ["Our DFT code, r²SCAN DFPT permittivity and Born charges with their ground state (68 atoms, 3×3×3 k-mesh, further k-points of its own for the field's response): 3.1 min on 16 vCPUs (AMD EPYC).", "pydefect, image-charge correction: 1 s on 4 vCPUs (AMD EPYC).", "Its runs, timed or not, include those on its reference."]}}